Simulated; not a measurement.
{"formula": "NiZnP", "space_group": "F-43m", "property": "orbital make-up of the electronic states", "method": {"name": "r²SCAN, with Löwdin's projections of the states", "program": "our DFT code", "known_error": "In our tests on 61 crystals, our DFT code and VASP agreed within 0.05 eV on a centre and 1 point on a share nine times in ten, but another choice of orbitals often changes a share by 10 to 60% of itself, and typically moves a centre by 0.1 eV, or by 0.3 for an early metal's d and 0.7 for a metal's p."}, "notes": ["Our DFT code projects the states on free atoms' orbitals, made orthogonal by Löwdin's method, and our own script averages over energy, so counts and shares are approximate.", "A shell's centre is the mean energy of the middle 80% of its filled states, over all its element's atoms, and its marks are the means around their 10% and 90% points. Its count includes its share of the bonds, so a formally empty shell has one too.", "In our tests against measurement (in arXiv:1505.05245 and arXiv:2007.11150), r²SCAN put the d states of Zn and Cd 1.6 to 3.2 eV too high.", "Energies are from the Fermi level, and states are counted down to −12 eV, or −17 for Zn 3d and P 3p. A shell may have gaps between its marks, so its centre is a mean and needn't be a level. Weight in a distant band can pull a mark far out, and the centre too.", "Densities of states are of both spins, and are converged to about 5%, except beside narrow peaks and in dips. Those at the Fermi level are averaged over about 0.1 eV, so beside a steep edge they take in its tail.", "The rest of the states lies in shells that aren't named, such as most elements' outer s, or in no orbital, as between the atoms. Most metals' empty p shells aren't projected on, so their neighbours' counts and shares take in part of that weight."], "values": {"filled_shells": {"Ni 3d": {"electrons_per_atom": 9.0, "centre_eV": -2.29, "lower_mark_eV": -4.4, "upper_mark_eV": -0.9}, "Zn 3d": {"electrons_per_atom": 10.0, "centre_eV": -7.49, "lower_mark_eV": -7.8, "upper_mark_eV": -6.6}, "P 3p": {"electrons_per_atom": 4.1, "centre_eV": -4.28, "lower_mark_eV": -7.5, "upper_mark_eV": -0.8}}, "states_at_the_fermi_level_per_eV_per_atom": 0.42, "mean_states_per_eV_per_atom_in_ranges_from_the_fermi_level": {"−1.5 to 0 eV": 0.68, "−0.3 to 0 eV": 0.46, "0 to 0.3 eV": 0.38, "0 to 1.5 eV": 0.23}, "shares_at_the_fermi_level_percent": {"Ni 3d": 41, "P 3p": 40, "Zn 3d": 2, "the rest": 17}, "states_at_the_fermi_level_per_eV_per_atom_of_its_element": {"Ni 3d": 0.52, "Zn 3d": 0.024, "P 3p": 0.51}}, "structure": {"cell": {"a": 5.442}, "sites": [["Ni", "4a", 0, 0, 0], ["Zn", "4c", 0.25, 0.25, 0.25], ["P", "4d", 0.75, 0.75, 0.75]], "relaxed_in": "r²SCAN", "starting_structure": "a calculated one from the Alexandria database"}, "ground_state": {"method": "r²SCAN", "program": "our DFT code", "energy_above_hull_meV_per_atom": 88, "magnetic_order": "none"}, "notes_on_the_results": {"notes": ["Within 1.5 eV of the Fermi level the density of states, per eV and atom and averaged over about 0.1 eV, is highest (0.91) at −1.45 eV. Within 1.5 eV of the Fermi level it is lowest (0.13) at +1.15 eV."]}, "run_times": {"this_property": ["Our DFT code, r²SCAN single point with density of states (3 atoms, 11×11×11 k-mesh, 21×21×21 k-mesh for the density of states): 11 s on 4 vCPUs (AMD EPYC)."]}}